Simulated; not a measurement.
{"material": "amorphous SiO₂/largely crystalline HfO₂ with an oxide layer of 75% Th and 25% Al", "family": "dipole layers between amorphous silica and largely crystalline hafnia", "design": {"dopant": "Th", "codopant": "Al", "share": 25}, "added_cations_1e14_per_cm2": {"Al": 1.81, "Th": 5.44}, "method": "Learned potentials made this structure. NEP89 quenched the two films, and PET-MAD relaxed them, and then, with every mass set to 25 u, melted the middle of the stack at 5000 K, held it at 3200 K for 4.5 ps, cooled it to 1400 K in 9 ps and then to 100 K, and relaxed it. r²SCAN at 500 eV (PAW, Γ point, dipole correction) then relaxed it for up to 12 steps, towards 0.12 eV/Å. Atoms tagged 0 stayed where the potentials put them, and those tagged 2 moved as one body. The undoped stacks' and crystalline oxides' values were calculated beforehand in the DFT code, with the same PAW files. A threshold shift is the vacuum step of a blank, which is the same stack with a layer of HfO₂, less this stack's.", "check_against_measurements": "This method missed its check: for six elements, differences between mean shifts were 0.32 V off, where 0.25 was allowed and predicting no change gives 0.44. That supports a large change's direction, and not its size. The other quantities are unchecked. Measured with Al alone, in other stacks: +40 mV for each 10¹⁴/cm² (Suarez-Segovia et al., IEEE Electron Device Letters), and +0.12 V for 0.56 nm of its oxide (Zheng et al., IEEE Transactions on Electron Devices, 2022). No measured shift was compared for Th.", "limits": "There is no silicon channel, gate metal or fixed charge, and the layer was put at the interface by hand. The potentials have no explicit long-range electrostatics. PET-MAD's energies favour large dipoles more than r²SCAN's do, so it probably exaggerates differences between layers. The slab's free faces can set its gap. The melt's height is fixed by an assumed volume for each oxide, which the added thickness mostly repeats.", "note": "This is one small glass. Its step scatters from glass to glass by 0.6 to 1.2 V, depending on the layer, so only the mean of many is a prediction. A state's shares are as the DFT code divides it among the atoms, and another division would give other shares.", "zero_of_the_shifts": "The blank only adds HfO₂ to HfO₂, which should shift nothing, yet its vacuum step lies 0.26 ± 0.05 V from that of the stack with no layer, for an unknown cause. So the zero of these shifts is unsure by about that much, and those from the blank were mostly more negative than the measured ones. This layer's mean shift is negative from the blank and positive from the stack with no layer, so the calculation doesn't show which way it moves a threshold.", "threshold_shift_of_all_cells_V": {"mean": -0.252, "standard_error": 0.064, "cells": 127, "mean_from_the_stack_with_no_layer": 0.019}, "r2SCAN": {"vacuum_step_hafnia_less_silica_eV": -0.557, "slab_gap_eV": 4.062, "highest_filled_state_shares": {"O": 0.95, "Si": 0.0, "Hf": 0.05, "Th": 0.0, "Al": 0.0}, "lowest_empty_state_shares": {"O": 0.4, "Si": 0.0, "Hf": 0.58, "Th": 0.02, "Al": 0.0}, "threshold_shift_V": -1.069, "largest_force_left_eV_per_angstrom": 0.068, "dopants": {"Al": {"effective_coordination_number": 4.87, "oxygen_bond_angstrom": 1.842, "share_of_its_oxygens_on_Si": 0.38, "share_of_its_oxygens_on_Hf": 0.5}, "Th": {"effective_coordination_number": 5.88, "oxygen_bond_angstrom": 2.359, "share_of_its_oxygens_on_Si": 0.5, "share_of_its_oxygens_on_Hf": 0.5}}, "Si_O_Si_bridges": 40, "oxygens_on_one_Si": 16, "O_O_bonds": 0}, "structure_from_the_learned_potentials": {"cell_angstrom": [10.5, 10.5, 30.0], "elements": "O Si O O O O O O O O O O O Si Si Si O O Si Si O O O O Si Si O Si Si O Si O Si O O O O Si O Si Si O O O Si O O O O O Si O O O O O O O Si O Si O Si O O Si Si Si Si O O O O Hf O O O Hf O O O Hf O O Hf O O Hf Hf O O Hf O O O O Hf O O O O Hf Hf O Hf O Hf Hf O Hf O O O Hf O O Hf O O Hf O O O Hf Hf O Hf O O O O Hf Hf O O Hf O O O O O Hf O O O O Th O O O Th O O O O O O Th Th O O O O Al Al Th Th", "tags": "10011000111011110011001000001110011011000111110101101001111000011100110012112122211122112221111112212122222121121222112122112111221221122111222111111111111111111111111", "positions_angstrom": [[7.282, 5.138, 13.098], [8.002, 7.991, 6.362], [7.133, 3.147, 7.732], [7.601, 6.87, 9.755], [0.945, 5.372, 10.553], [8.863, 3.274, 5.825], [6.727, 7.056, 5.975], [1.797, 2.548, 8.811], [7.863, 3.37, 15.37], [2.109, 1.993, 15.658], [4.248, 9.189, 17.362], [3.029, 1.208, 6.897], [10.302, 6.992, 12.52], [5.733, 8.601, 12.388], [10.227, 2.752, 12.474], [3.055, 3.22, 15.037], [7.755, 9.486, 5.7], [6.931, 1.698, 5.476], [7.354, 5.919, 11.717], [3.585, 6.402, 12.87], [6.109, 5.636, 8.108], [7.339, 0.576, 7.836], [10.44, 2.664, 10.857], [2.779, 5.827, 8.713], [5.842, 5.8, 6.52], [6.678, 1.872, 8.603], [9.803, 2.257, 8.28], [6.895, 0.259, 6.277], [4.207, 8.867, 9.796], [2.339, 6.708, 13.878], [10.326, 5.556, 11.685], [10.271, 7.116, 8.493], [10.006, 3.238, 6.962], [0.853, 9.339, 12.009], [6.182, 2.587, 13.589], [5.298, 10.439, 6.279], [6.083, 5.309, 10.764], [7.71, 2.31, 14.145], [10.113, 4.796, 7.408], [2.876, 5.554, 7.113], [8.895, 7.682, 9.151], [6.627, 2.226, 10.198], [7.792, 0.828, 14.818], [3.124, 6.456, 11.325], [9.93, 8.58, 11.982], [2.643, 8.935, 10.2], [8.03, 8.326, 7.946], [3.375, 4.001, 10.609], [1.516, 6.285, 6.528], [4.438, 5.057, 13.174], [1.785, 10.108, 10.926], [4.183, 9.732, 8.445], [8.889, 9.368, 12.829], [0.881, 2.665, 6.313], [4.234, 6.1, 6.39], [9.443, 8.476, 10.43], [4.514, 7.756, 13.182], [2.732, 0.531, 11.858], [2.561, 5.361, 10.255], [3.01, 3.944, 6.92], [10.464, 6.344, 7.069], [6.355, 4.455, 5.705], [4.367, 0.51, 7.483], [8.829, 5.423, 11.144], [0.819, 0.417, 9.865], [6.081, 6.37, 9.485], [2.219, 2.569, 7.232], [7.271, 3.165, 6.12], [0.424, 1.956, 9.473], [4.89, 7.432, 9.447], [9.401, 7.14, 6.063], [5.075, 1.674, 8.385], [8.867, 0.115, 19.615], [9.211, 10.137, 24.096], [10.263, 4.141, 16.247], [0.463, 7.4, 20.803], [5.71, 8.674, 22.703], [9.478, 5.958, 20.389], [2.211, 0.896, 22.516], [2.211, 3.422, 22.705], [7.461, 0.93, 24.472], [6.033, 4.846, 20.72], [2.141, 3.077, 18.356], [7.281, 2.059, 20.87], [7.46, 7.555, 22.993], [3.959, 6.181, 24.464], [0.812, 4.888, 20.286], [5.554, 1.332, 20.097], [2.211, 10.139, 24.098], [3.962, 8.989, 24.524], [9.209, 0.891, 22.514], [4.843, 8.065, 19.006], [7.928, 7.473, 20.75], [6.474, 4.562, 17.254], [8.189, 6.196, 15.955], [9.124, 8.652, 15.245], [9.132, 1.902, 20.131], [3.961, 0.931, 24.468], [2.211, 8.672, 22.706], [2.174, 4.542, 15.323], [5.711, 6.148, 22.511], [2.146, 3.258, 20.354], [3.96, 2.306, 22.997], [9.21, 3.417, 22.708], [5.711, 4.89, 24.093], [7.458, 3.741, 24.523], [3.959, 7.557, 22.995], [2.235, 0.706, 13.861], [7.46, 8.989, 24.52], [0.679, 2.511, 17.107], [5.934, 9.69, 19.899], [0.462, 3.738, 24.523], [6.696, 7.974, 18.049], [5.712, 10.14, 24.096], [9.212, 8.668, 22.705], [0.458, 6.179, 24.473], [7.848, 8.93, 19.429], [3.843, 7.715, 20.832], [9.214, 6.14, 22.512], [0.033, 9.286, 16.436], [2.205, 6.145, 22.514], [3.961, 3.74, 24.523], [0.604, 1.768, 13.336], [2.254, 6.519, 20.335], [0.46, 7.552, 22.998], [3.792, 2.033, 20.837], [8.47, 4.511, 17.298], [7.938, 4.622, 20.562], [0.461, 8.988, 24.524], [7.46, 6.182, 24.464], [5.487, 3.406, 19.5], [2.21, 4.889, 24.096], [7.46, 2.304, 22.998], [3.1, 6.842, 18.481], [4.444, 3.342, 15.885], [0.461, 2.303, 22.997], [5.71, 3.423, 22.702], [1.104, 7.489, 16.376], [3.924, 10.342, 14.792], [1.434, 9.694, 14.975], [5.713, 0.897, 22.516], [9.211, 4.888, 24.097], [0.458, 0.928, 24.468], [5.542, 6.133, 19.341], [0.195, 0.636, 17.148], [0.081, 4.391, 12.842], [4.29, 4.74, 17.93], [8.689, 2.527, 12.875], [4.583, 6.313, 16.087], [6.325, 9.719, 13.317], [0.407, 5.889, 14.997], [6.859, 7.45, 12.061], [0.469, 2.225, 20.853], [6.774, 9.041, 15.716], [5.124, 9.329, 11.054], [5.632, 1.16, 18.104], [3.342, 2.558, 13.567], [3.306, 8.151, 15.618], [6.13, 4.975, 14.97], [9.214, 5.879, 18.451], [3.442, 4.814, 20.346], [9.393, 2.876, 18.361], [9.103, 8.609, 17.788], [7.874, 7.89, 16.609], [7.865, 9.596, 14.24], [5.588, 0.414, 16.113], [5.015, 3.049, 11.687]]}, "structure_after_r2SCAN": {"cell_angstrom": [10.5, 10.5, 30.0], "elements": "O Si O O O O O O O O O O O Si Si Si O O Si Si O O O O Si Si O Si Si O Si O Si O O O O Si O Si Si O O O Si O O O O O Si O O O O O O O Si O Si O Si O O Si Si Si Si O O O O Hf O O O Hf O O O Hf O O Hf O O Hf Hf O O Hf O O O O Hf O O O O Hf Hf O Hf O Hf Hf O Hf O O O Hf O O Hf O O Hf O O O Hf Hf O Hf O O O O Hf Hf O O Hf O O O O O Hf O O O O Th O O O Th O O O O O O Th Th O O O O Al Al Th Th", "tags": "10011000111011110011001000001110011011000111110101101001111000011100110012112122211122112221111112212122222121121222112122112111221221122111222111111111111111111111111", "positions_angstrom": [[7.409, 5.06, 12.939], [8.002, 7.991, 6.362], [7.133, 3.147, 7.732], [7.569, 6.93, 9.78], [1.04, 5.358, 10.563], [8.863, 3.274, 5.825], [6.727, 7.056, 5.975], [1.797, 2.548, 8.811], [8.105, 3.43, 15.3], [2.318, 2.055, 15.614], [4.469, 9.293, 17.309], [3.029, 1.208, 6.897], [10.353, 6.989, 12.476], [5.855, 8.648, 12.365], [10.325, 2.758, 12.468], [3.242, 3.287, 14.976], [7.755, 9.486, 5.7], [6.931, 1.698, 5.476], [7.443, 5.95, 11.616], [3.702, 6.46, 12.847], [6.109, 5.636, 8.108], [7.339, 0.576, 7.836], [10.507, 2.668, 10.851], [2.779, 5.827, 8.713], [5.842, 5.8, 6.52], [6.678, 1.872, 8.603], [9.803, 2.257, 8.28], [6.895, 0.259, 6.277], [4.234, 8.874, 9.798], [2.461, 6.795, 13.844], [10.379, 5.556, 11.638], [10.271, 7.116, 8.493], [10.006, 3.238, 6.962], [0.905, 9.334, 11.985], [6.315, 2.599, 13.656], [5.298, 10.439, 6.279], [6.116, 5.338, 10.73], [7.858, 2.322, 14.142], [10.113, 4.796, 7.408], [2.876, 5.554, 7.113], [8.895, 7.682, 9.151], [6.681, 2.211, 10.188], [7.948, 0.848, 14.83], [3.228, 6.472, 11.304], [9.99, 8.576, 11.948], [2.68, 8.933, 10.212], [8.03, 8.326, 7.946], [3.468, 4.006, 10.593], [1.516, 6.285, 6.528], [4.579, 5.132, 13.159], [1.826, 10.12, 10.919], [4.183, 9.732, 8.445], [8.959, 9.373, 12.787], [0.881, 2.665, 6.313], [4.234, 6.1, 6.39], [9.467, 8.479, 10.409], [4.632, 7.812, 13.149], [2.791, 0.542, 11.825], [2.648, 5.352, 10.264], [3.01, 3.944, 6.92], [10.464, 6.344, 7.069], [6.355, 4.455, 5.705], [4.367, 0.51, 7.483], [8.92, 5.475, 10.997], [0.846, 0.408, 9.85], [6.064, 6.392, 9.468], [2.219, 2.569, 7.232], [7.271, 3.165, 6.12], [0.436, 1.946, 9.468], [4.874, 7.436, 9.395], [9.401, 7.14, 6.063], [5.075, 1.674, 8.385], [9.216, 0.098, 19.568], [9.5, 10.245, 24.008], [10.485, 4.163, 16.217], [0.729, 7.488, 20.715], [6.0, 8.782, 22.615], [9.758, 6.012, 20.313], [2.5, 1.005, 22.428], [2.501, 3.53, 22.617], [7.751, 1.039, 24.384], [6.301, 4.984, 20.662], [2.412, 3.149, 18.288], [7.583, 2.113, 20.768], [7.749, 7.663, 22.905], [4.248, 6.29, 24.376], [1.081, 4.978, 20.208], [5.829, 1.454, 19.999], [2.501, 10.247, 24.01], [4.251, 9.097, 24.436], [9.498, 0.999, 22.426], [5.095, 8.168, 18.935], [8.176, 7.55, 20.68], [6.693, 4.596, 17.161], [8.431, 6.233, 15.869], [9.311, 8.732, 15.2], [9.43, 1.878, 20.102], [4.25, 1.039, 24.38], [2.5, 8.78, 22.618], [2.339, 4.598, 15.188], [6.001, 6.256, 22.423], [2.423, 3.337, 20.284], [4.25, 2.414, 22.909], [9.5, 3.525, 22.62], [6.0, 4.999, 24.005], [7.747, 3.849, 24.435], [4.249, 7.666, 22.907], [2.395, 0.746, 13.843], [7.749, 9.097, 24.432], [0.911, 2.549, 17.094], [6.2, 9.787, 19.806], [0.752, 3.846, 24.435], [6.923, 8.053, 17.975], [6.001, 10.248, 24.008], [9.502, 8.776, 22.617], [0.748, 6.287, 24.385], [8.092, 8.989, 19.361], [4.106, 7.808, 20.75], [9.504, 6.249, 22.424], [0.225, 9.332, 16.396], [2.494, 6.254, 22.426], [4.251, 3.849, 24.435], [0.762, 1.842, 13.343], [2.516, 6.608, 20.252], [0.75, 7.66, 22.91], [4.07, 2.13, 20.748], [8.694, 4.498, 17.263], [8.196, 4.723, 20.56], [0.751, 9.096, 24.436], [7.75, 6.29, 24.376], [5.773, 3.522, 19.462], [2.5, 4.998, 24.008], [7.749, 2.412, 22.91], [3.344, 6.925, 18.389], [4.621, 3.435, 15.829], [0.751, 2.411, 22.909], [6.0, 3.531, 22.614], [1.294, 7.54, 16.313], [4.072, 10.352, 14.75], [1.592, 9.746, 14.915], [6.003, 1.005, 22.428], [9.5, 4.997, 24.009], [0.748, 1.037, 24.38], [5.788, 6.221, 19.25], [0.446, 0.675, 17.122], [0.098, 4.411, 12.815], [4.544, 4.805, 17.879], [8.793, 2.457, 12.833], [4.814, 6.374, 16.012], [6.45, 9.795, 13.255], [0.534, 5.931, 14.951], [6.96, 7.453, 12.105], [0.762, 2.306, 20.778], [6.926, 9.008, 15.615], [5.219, 9.314, 11.009], [5.889, 1.286, 18.014], [3.539, 2.603, 13.516], [3.475, 8.189, 15.612], [6.368, 5.064, 14.911], [9.429, 5.889, 18.386], [3.701, 4.902, 20.266], [9.619, 2.886, 18.324], [9.319, 8.625, 17.727], [8.085, 7.937, 16.538], [7.988, 9.625, 14.207], [5.757, 0.455, 16.05], [5.159, 3.126, 11.731]]}, "run_times": ["melt and quench of 2 cells with the learned potential PET-MAD, 64 runs (167 atoms): 3,600 to 5,682 s each on 4 vCPUs (AMD EPYC).", "r²SCAN relaxation, 127 runs (167 atoms): 162 to 1,112 s each on 16 vCPUs (AMD EPYC, Intel Xeon).", "HSE06 single point, 4 runs (167 atoms): 688 to 862 s each on 16 vCPUs (AMD EPYC, Intel Xeon)."]}